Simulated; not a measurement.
{"formula": "BaSeS3", "space_group": "Pnma", "property": "electric field gradients and quadrupole couplings", "method": {"name": "r²SCAN+rVV10", "program": "dft", "known_error": "In our tests on 74 crystals, 83 quadrupole couplings of various elements lay typically 10% from the measured ones, and within 25% four times in five, though small ones can be far off."}, "notes": ["The gradients are for atoms at rest. Vzz is the tensor's principal value of largest size. A coupling is the size of eQVzz/h, for the isotope's tabulated quadrupole moment Q (Stone, IAEA, INDC(NDS)-0833, 2021). A site's number counts its element's sites in the structure's order.", "The remaining notes are on the crystal's structure and ground state.", "The gap in r²SCAN+rVV10 is typically 20 to 30% too narrow, by our tests."], "values": {"sites": {"Ba": {"Vzz_1e21_V_per_m2": 2.75, "asymmetry": 0.63, "isotope": "137Ba", "quadrupole_coupling_size_MHz": 15.7, "highest_NQR_line_MHz": 8.36}, "Se": {"Vzz_1e21_V_per_m2": -26.7, "asymmetry": 0.01}, "S1": {"Vzz_1e21_V_per_m2": 24.5, "asymmetry": 0.02, "Vzz_axis": "towards a neighbouring Se", "isotope": "33S", "quadrupole_coupling_size_MHz": 41.1, "highest_NQR_line_MHz": 20.5}, "S2": {"Vzz_1e21_V_per_m2": 24.2, "asymmetry": 0.02, "Vzz_axis": "towards a neighbouring Se", "isotope": "33S", "quadrupole_coupling_size_MHz": 40.6, "highest_NQR_line_MHz": 20.3}}}, "structure": {"cell": {"a": 7.197, "b": 6.701, "c": 10.93}, "sites": [["Ba", "4c", 0.2473, 0.25, 0.0846], ["Se", "4c", 0.0056, 0.25, 0.7453], ["S", "4c", 0.142, 0.25, 0.5646], ["S", "8d", 0.1323, 0.5084, 0.8382]], "relaxed_in": "r²SCAN+rVV10", "starting_structure": "a calculated one from the Alexandria database"}, "ground_state": {"method": "r²SCAN+rVV10", "program": "dft", "energy_above_hull_meV_per_atom": 35, "magnetic_order": "none"}, "notes_on_the_results": {"notes": ["By Löwdin's projections, S1's p orbital along the axis of Vzz holds 1.08 electrons, and the two across it 1.74 each on average; S2's p orbital along the axis of Vzz holds 1.09 electrons, and the two across it 1.73 each on average. These counts move charge from anions to cations, so they compare only between sites with like neighbours, and to about 0.03 electron. In our tests such counts followed large changes of a gradient, but not always those of about 10%."]}, "run_times": {"this_property": ["r²SCAN+rVV10 single point with electric field gradients (20 atoms, 72 k-points): 11 s on 16 vCPUs (AMD EPYC).", "r²SCAN+rVV10 single point (20 atoms, 72 k-points): 24 s on 16 vCPUs (AMD EPYC).", "Together these used 9.3 vCPU-minutes."]}}